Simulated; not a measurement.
{"formula": "MnZr(BO3)2", "space_group": "R-3", "property": "lattice thermal conductivity", "of": {"temperature_K": 300}, "method": {"name": "the phonons' Boltzmann equation with three-phonon, four-phonon and isotope scattering but none by spins, and wave-like tunnelling between branches, on forces from r²SCAN+U", "program": "The DFT code, phono3py 4.13 and FourPhonon 1.3, with our own scripts for the force constants", "known_error": "In our test of r²SCAN near 300 K on 44 crystals that are bonded in three dimensions, it lay typically 13% above single crystals' measured values and 50% above polycrystals', and one in ten was off by a factor of 2. None of those was a metal or a magnet, or held hydrogen."}, "notes": ["The crystal is taken as perfectly ordered, and any mixing of its elements on one kind of site, as in a solid solution, would usually lower the conductivity, and greatly if their masses differ widely.", "The conductivity is a mean over directions, for the perfect lattice as it is at 0 K, whether or not that survives to this temperature.", "The force constants were fitted to the forces in 70 randomly displaced supercells, with Born charges found by perturbation theory with PBEsol+U, on the crystal as relaxed in that, with a U of 3.9 eV on Mn.", "The strongest bonds set the cubic forces' share, which says little of a loosely held atom.", "The carriers' medians are weighted by the heat that each mode carries, and that of the free path needn't be the product of the other two. These medians follow whichever modes still carry the heat, so more scattering can raise them.", "Branches are counted from the lowest at each wavevector.", "The phonons' mesh has 1,089 wavevectors, and a listed mode's share of the heat is that of all its equivalent wavevectors together. The modes nearest Γ also stand for the longer waves that the mesh misses, so their shares, and those of the lowest frequencies, depend on the mesh.", "Tunnelling between branches is in the conductivity, and is left out of the shares of the heat and of the medians.", "The heat capacity and the diffusivity too are the vibrations' alone.", "Wavevectors q are in the reciprocal axes of the conventional cell.", "The remaining notes are on the crystal's structure and ground state.", "In our tests on oxides of divalent Mn or Ni, the gap in r²SCAN with a U was mostly too narrow, by up to 1.8 eV.", "r²SCAN+U can choose the wrong magnetic order, or give one to a crystal that really has none."], "structure": {"cell": {"a": 4.829, "c": 15.471}, "sites": [["Mn", "3a", 0, 0, 0], ["Zr", "3b", 0, 0, 0.5], ["B", "6c", 0, 0, 0.2487], ["O", "18f", 0.0137, 0.2917, 0.2478]], "relaxed_in": "r²SCAN+U (U = 1.7 eV on Mn)", "starting_structure": "a calculated one from the Open Quantum Materials Database"}, "values": {"conductivity_W_per_m_K": 6.5, "conductivity_by_axis_W_per_m_K": {"a": 7.2, "b": 7.2, "c": 5.2}, "isotopically_pure_conductivity_W_per_m_K": 6.7, "conductivity_in_100_nm_grains_W_per_m_K": 4.7, "conductivity_by_axis_within_one_100_nm_grain_W_per_m_K": {"a": 5.4, "b": 5.4, "c": 3.4}, "frequency_below_which_heat_is_carried_in_100_nm_grains_cm-1": {"50%": 106, "90%": 236}, "percent_of_heat_by_the_lowest_three_branches_in_100_nm_grains": 72, "lattice_thermal_diffusivity_mm2_per_s": 2.6, "isochoric_heat_capacity_MJ_per_m3_K": 2.56, "heat_carriers": {"median_free_path_nm": 22, "median_speed_km_per_s": 3.4, "median_lifetime_ps": 5.5, "percent_of_heat_capacity_that_carries_half_the_heat": 1.2}, "frequency_below_which_heat_is_carried_cm-1": {"50%": 87, "90%": 211}, "percent_of_heat_by_frequency_cm-1": {"0 to 50": 22, "50 to 100": 34, "100 to 150": 23, "150 to 200": 8, "200 to 250": 6, "250 to 300": 2, "over 300": 4}, "percent_of_heat_by_branch": {"1": 25, "2": 29, "3": 26, "4": 3, "5": 3, "6": 2, "7 to 30": 12}, "modes_that_carry_the_most_heat": [{"branch": 2, "at": "q = (1/11, 0, 0)", "equivalent_wavevectors": 6, "frequency_cm-1": 33, "speed_km_per_s": 4.6, "lifetime_ps": 42, "percent_of_heat": 5.5}, {"branch": 3, "at": "q = (1/11, 0, 0)", "equivalent_wavevectors": 6, "frequency_cm-1": 60, "speed_km_per_s": 8.1, "lifetime_ps": 13, "percent_of_heat": 5.2}, {"branch": 3, "at": "q = (0, 0, 1/3)", "equivalent_wavevectors": 2, "frequency_cm-1": 46, "speed_km_per_s": 6.3, "lifetime_ps": 50, "percent_of_heat": 4.4}, {"branch": 2, "at": "q = (1/11, 0, 1/3)", "equivalent_wavevectors": 6, "frequency_cm-1": 38, "speed_km_per_s": 3.7, "lifetime_ps": 52, "percent_of_heat": 3.8}, {"branch": 1, "at": "q = (0, 1/11, 1/3)", "equivalent_wavevectors": 6, "frequency_cm-1": 40, "speed_km_per_s": 3.8, "lifetime_ps": 34, "percent_of_heat": 2.7}, {"branch": 3, "at": "q = (0, 1/11, 1/3)", "equivalent_wavevectors": 6, "frequency_cm-1": 69, "speed_km_per_s": 6.7, "lifetime_ps": 9.3, "percent_of_heat": 2.3}, {"branch": 1, "at": "q = (1/11, 0, 1/3)", "equivalent_wavevectors": 6, "frequency_cm-1": 35, "speed_km_per_s": 3.6, "lifetime_ps": 26, "percent_of_heat": 1.8}, {"branch": 3, "at": "q = (1/11, 0, 1/3)", "equivalent_wavevectors": 6, "frequency_cm-1": 76, "speed_km_per_s": 7.3, "lifetime_ps": 5.5, "percent_of_heat": 1.6}], "heat_capacity_weighted_anharmonic_linewidth_percent_of_frequency": 1.7, "cubic_forces_at_classical_thermal_displacements_percent_of_harmonic": 14, "four_phonon_percent_of_heat_carrying_phonons_scattering": 5, "tunnelling_percent_of_conductivity": 4}, "ground_state": {"method": "r²SCAN+U", "program": "dft", "energy_above_hull_meV_per_atom": 9, "magnetic_order": "antiferromagnetic"}, "notes_on_the_results": {"notes": ["The forces are those of the antiferromagnetic state that was calculated, at 0 K. Its spins then have less symmetry than the crystal, so the fit averages the force constants over their domains, and misses the harmonic forces by 0.7%. Heat that the spins carry is left out, and so is their scattering of phonons. That scattering would lower the lattice's part, above all where the spins are disordered. In our test at 300 K, MnF₂, MnO and MnTe, and NiO and Fe₂O₃ with a U, came out at 0.7 to 1.4 times their measured conductivities, but Cr₂O₃ at 3.4 times.", "The conductivity would be 5% higher without four-phonon scattering, and 1% higher in the relaxation-time approximation.", "Our own correction for the longest sound waves, which phono3py's mesh samples poorly, gives 12% of the conductivity.", "The grains' walls are taken to scatter every phonon. The conductivity in grains includes 0.29 W/(m K) of tunnelling, which was calculated again with the walls' scattering added to the modes' widths. The values by axis within one grain include tunnelling.", "Tunnelling isn't calculated again for the mean values without four-phonon scattering and with one isotope of each element, but is held at 0.29 W/(m K).", "By the fitted force constants, the lowest optical mode at Γ is 164 cm⁻¹, with 36% of its kinetic energy on O, 36% on Mn and 26% on Zr; and the lowest mode of the waves that double the cell, at q = (0, 0, 3/2), is 91 cm⁻¹, moving the atoms mostly perpendicular to c, with 56% of its kinetic energy on Zr and 36% on O. A mode can be low because its atoms are heavy, so these shares needn't show which atom is held most loosely.", "A separate calculation of its harmonic spectrum, by frozen waves, found no imaginary mode at its own wavevectors."]}, "run_times": {"this_property": ["Drawing of randomly displaced supercells: 2 s on 4 vCPUs (Intel Xeon).", "r²SCAN+U single point, 74 runs (spin-polarised): from 10 s (60 atoms, 2×2×2 k-mesh) to 33 s (100 atoms, 8 k-points) on 16 vCPUs (AMD EPYC), summing to 23 min.", "PBEsol+U single point (20 atoms, 40 k-points, spin-polarised): 12 s on 4 vCPUs (AMD EPYC).", "PBEsol+U single point (20 atoms, 216 k-points, spin-polarised): 19 s on 16 vCPUs (AMD EPYC).", "PBEsol+U relaxation (20 atoms, 40 k-points, spin-polarised, 6 steps): 12 s on 16 vCPUs (AMD EPYC).", "PBEsol+U single point with band energies, 3 runs (20 atoms, 216 k-points, spin-polarised): from 19 s (bands at 53 k-points) to 32 s (bands at 187 k-points) on 16 vCPUs (AMD EPYC), summing to 72 s.", "PBEsol+U DFPT permittivity and Born charges with their ground state (20 atoms, 40 k-points, further k-points of its own for the field's response, spin-polarised): 30 s on 16 vCPUs (AMD EPYC).", "phono3py and FourPhonon, phonon Boltzmann transport with three-phonon scattering and randomly sampled four-phonon processes, after a fit of force constants to given forces (10 atoms, 1,089 three-phonon q-points): 5.5 min on 16 vCPUs (AMD EPYC).", "Together these used 8.3 vCPU-hours."]}}